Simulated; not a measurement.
{"formula": "CoP", "space_group": "Pnma", "property": "relaxed structure and ground state", "method": {"name": "optB88-vdW", "program": "VASP 6.6.1", "in_general": "The crystal is relaxed with density functional theory in VASP, a plane-wave PAW code, using optB88-vdW, a nonlocal van der Waals functional, with spin. DFT starts from a learned potential's guess (PET-MAD or PET-OMat) where that lies near the starting structure, and from the starting structure too where the guess goes far. A few collinear magnetic orders are tried wherever a moment survives, and the relaxation keeps the starting symmetry unless such an order lowers it. All this is at 0 K, for perfectly ordered crystals, without zero-point energy, spin–orbit coupling or a Hubbard U. VASP gives the energies, forces and stresses, and our own optimiser moves the atoms and the cell, with the stress corrected for the finite cutoff."}, "structure": {"cell": {"a": 5.094, "b": 3.286, "c": 5.566}, "sites": [["Co", "4c", -0.0015, 0.25, 0.1978], ["P", "4c", 0.1952, 0.25, 0.5835]], "relaxed_in": "optB88-vdW", "starting_structure": "a measured one from the Crystallography Open Database", "before_relaxation": {"space_group": "Pnma", "cell": {"a": 5.076, "b": 3.281, "c": 5.599}, "sites": [["Co", "4c", 0.005, 0.25, 0.2], ["P", "4c", 0.19, 0.25, 0.57]]}}, "values": {"volume_Å3_per_atom": 11.64, "density_g_per_cm3": 6.41, "formation_energy_eV_per_atom": -0.55, "band_gap_eV": 0.0, "magnetic_order": "none"}, "measured": ["Measured at an unlisted temperature: a = 5.076 Å, b = 3.281 Å and c = 5.599 Å (Wyckoff, Crystal Structures, volume 1, 1963; COD 9008928). The relaxed volume is 0.1% smaller. In the measured cell, the relaxed fractional coordinates put every atom within 0.08 Å of its measured place. One P atom's 2 nearest P in the measured crystal lie at a mean of 2.65 Å, and in the relaxed one the same atoms lie at a mean of 2.74 Å. Either the calculation or the measurement may be at fault, since published coordinates are often much less sure than the cell."], "notes_on_the_results": {"notes": ["Relaxed CoP: space group Pnma, 8 atoms in the primitive cell, 11.64 Å³ per atom, 6.41 g/cm³", "Neighbours: Co has 6 P at 2.20 to 2.37 Å and 4 Co (2 at 2.61 and 2 at 2.75 Å) [CoP₆ octahedron, angles 72 to 106°]. P has 6 Co at 2.20 to 2.37 Å.", "Formation energy: −0.550 eV per atom, from ferromagnetic hcp Co (space group P6_3/mmc) and black P (space group Cmce; measured enthalpies usually start from red P or else from white P, which lies higher).", "Magnetism: no moments. No lower state came from starting with parallel or opposed spins.", "Band gap (optB88-vdW): none, so it is a metal. The density of states at the Fermi level, averaged over about 0.1 eV, is 0.55 per eV per atom."]}, "run_times": {"this_calculation": ["VASP, optB88-vdW single point, 10 runs (8 atoms): from 38 s (240 k-points, light settings) to 1.9 min (240 k-points, spin-polarised, light settings) on 16 vCPUs, summing to 14 min.", "VASP, optB88-vdW single point, 2 runs (16 atoms, spin-polarised, light settings): 2.1 min (150 k-points) and 2.7 min (120 k-points) on 32 vCPUs.", "The learned potential PET-OMat, finite-difference Hessian to precondition DFT's relaxation, 2 runs (8 atoms): 11 s each on 4 vCPUs (Intel Xeon).", "VASP, optB88-vdW relaxation, 2 runs (8 atoms, 3 steps): 3.0 min (504 k-points) and 3.4 min (224 k-points) on 16 vCPUs.", "VASP, optB88-vdW single point with band energies (8 atoms, 480 k-points, bands at 225 k-points): 4.0 min on 16 vCPUs (AMD EPYC).", "Together these used 9.0 vCPU-hours."]}}